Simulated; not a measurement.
{"formula": "Pd2Ag6Au", "space_group": "P4_2/mnm", "property": "optical response and colour of a metal", "method": {"name": "r²SCAN", "program": "dft", "known_error": "In our tests on 21 metals, its reflectance near 633 nm missed the measured one by 4 percentage points in the median, but by 19 to 28 in copper, TiN and AuAl₂, and in an earlier test by 38 in VN."}, "notes": ["The spectrum is that of independent particles, without local fields or spin–orbit coupling. The free electrons' damping isn't calculated, but taken as 0.1 eV. The transitions between bands are smeared by 0.1 eV, and their lifetimes, which would smooth peaks and dips, are left out.", "A reflectance is a flat surface's at normal incidence, and the colour is that of its mirror reflection in daylight. They and ε are means over polarisations. The film is free-standing and has that mean ε, and the sunlight is AM1.5G. The sphere is far smaller than the wavelength, and a value for a range is a mean over photon energy.", "r²SCAN puts the filled d bands of Ag too high, so any transitions from them begin too low, in a true metal by some tenths of an eV.", "The lowest plasmon is taken as the first energy at which ε₁ rises through zero with an ε₂ under 2, or under 5 if that zero is sharp."], "structure": {"cell": {"a": 8.617, "c": 4.045}, "sites": [["Pd", "4f", 0.3341, 0.3341, 0], ["Ag", "4g", 0.3328, 0.6672, 0], ["Ag", "8i", 0.0007, 0.6678, 0], ["Au", "2a", 0, 0, 0]], "relaxed_in": "r²SCAN", "starting_structure": "a calculated one from the Alexandria database"}, "values": {"unscreened_plasma_energy_of_free_electrons_eV": 7.1, "polarisation_of_plasmon_and_onset": "none, as they are those of the mean ε", "lowest_plasmon_eV": null, "interband_onset_eV": null, "reflectance_percent": {"450 nm": 52, "550 nm": 57, "633 nm": 62, "650 nm": 63}, "permittivity_at_633_nm": {"ε1": -7.7, "ε2": 10}, "interband_ε2": {"0.5 eV": 25, "0.75 eV": 7.8, "1 eV": 4.7, "1.25 eV": 4.2, "1.5 eV": 6.6, "2 eV": 9.5, "3 eV": 7.3, "5 eV": 4.1}, "plasmonic_quality_−ε1/ε2_at_633_nm": 0.75, "colour_CIELAB": {"L*": 80, "a*": 1, "b*": 5, "C*": 5}, "sunlight_absorbed_by_an_opaque_piece_percent": 28, "daylight_through_a_10_nm_film_percent": 38, "width_of_hyperbolic_range_eV": 0.0, "absorption_of_a_small_sphere_in_water_um2_per_um3": {"400 to 700 nm": 28, "700 to 1350 nm": 5.0}, "mean_interband_ε2_from_800_to_2500_nm": 7.4}, "ground_state": {"method": "r²SCAN", "program": "dft", "energy_above_hull_meV_per_atom": 5, "magnetic_order": "none"}, "notes_on_the_results": {"notes": ["The mean ε₁ first rises through zero at 6.28 eV, but with an ε₂ of 3.0 that is too damped to count as a plasmon. With such a loss a zero counts only if its width is under a fifth of its energy, and this one's width is 5.10 eV. The mean ε has no plasmon up to 24 eV.", "Up to 8 eV, the mean ε₂ of the transitions between bands has a local peak of 10 at 1.8 eV. It is already over 1 at 0.3 eV, the lowest energy that is looked at, so no onset is given.", "At 633 nm, depending on the polarisation, it reflects 62% across c and 64% along c, a contrast of 2 points.", "The absorption of a small sphere of it in water has no strong, clear peak between 0.5 and 5 eV, but rises to 95 μm² per μm³ by 5 eV. The sphere's plasmon needs ε₁ near −3.5 and a small ε₂.", "From 6.64 eV to 6.74 eV, ε₁ is negative for one polarisation and positive for another. But to count as hyperbolic it has to be larger in size than ε₂ in both, and no such range is 0.05 eV wide. Within that stretch it comes nearest at 6.68 eV, where ε is −0.01 + 3.0i across c and 0.04 + 2.9i along c."]}, "run_times": {"this_property": ["r²SCAN single point with independent-particle optics (18 atoms, 192 k-points, 96-point k-mesh for the optics, 282 bands, k·p interpolation between the k-points): 3.4 min on 4 vCPUs (Intel Xeon)."]}}